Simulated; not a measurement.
{"formula": "FeAgSb6", "space_group": "C2/m", "property": "magnetic ground state among collinear orders", "method": {"name": "r²SCAN+rVV10", "program": "dft", "known_error": "On metals of V to Ni other than oxides and halides in our tests, it told rightly whether a magnet has a net moment or is an antiferromagnet in 82 of 96, made strong magnets' net moments 14% too large on average, and gave moments to 13 of 22 that have no magnetic order. Its competing phases and elements may have used any of our builds. Put on one zero, their energies agreed within 0.13 meV per atom in nine of ten, but about one magnetic run in fifty ended in another state."}, "notes": ["The moments are spins alone, and a site's is that within a sphere whose radius is about 0.4 of its atom's shortest bond.", "The values with spin–orbit coupling rest on a further run, with no atom moved and the spins started along c. All the others leave it out.", "The polarisation is averaged over about 0.1 eV.", "Moments that are too large can reverse the polarisation's sign, as they do in iron.", "r²SCAN puts the magnetic metals Cr, Fe and Co too low in energy beside many of their compounds, so one that has been made can seem unstable, most of all where that element is among its competing phases.", "In our tests, without rVV10, r²SCAN made most magnetic metals' net moments too large, a few by over half. A weak moment can be several times too large, and even a large one may not be real."], "caution": "Some of these results are doubtful; see the notes after them.", "values": {"magnetic_order": "ferromagnetic", "kind_of_order_is_decided_in_this_method": true, "net_moment_μB_per_formula_unit": 0.69, "magnetisation_T": 0.039, "site_moments_μB": {"Fe": 0.81}, "spin_polarisation_at_fermi_level_percent": 19, "with_spin_orbit": {"sizes_of_spin_moments_μB": {"Fe": 0.8}, "net_spin_moment_μB_per_formula_unit": 0.68}, "without_it_on_the_same_k_points": {"sizes_of_spin_moments_μB": {"Fe": 0.82}, "net_spin_moment_μB_per_formula_unit": 0.7}, "list_of_orders": [{"order": "parallel spins", "energy_meV_per_magnetic_atom": 0}, {"order": "spins opposed in all of the Fe–Fe pairs at 4.63 Å, none at 6.59 Å and none at 6.74 Å", "energy_meV_per_magnetic_atom": 6.2}, {"order": "spins opposed in all of the Fe–Fe pairs at 4.63 Å, none at 6.59 Å and all at 6.74 Å", "energy_meV_per_magnetic_atom": 11.2}, {"order": "spins opposed in none of the Fe–Fe pairs at 4.63 Å, none at 6.59 Å and half at 6.74 Å", "energy_meV_per_magnetic_atom": 13.0}]}, "structure": {"cell": {"a": 13.175, "b": 9.257, "c": 9.393, "beta": 134.16}, "sites": [["Fe", "4e", 0.25, 0.25, 0], ["Ag", "4f", 0.25, 0.25, 0.5], ["Sb", "4i", 0.1387, 0, 0.2888], ["Sb", "4i", 0.176, 0, 0.0194], ["Sb", "8j", 0.0164, 0.3441, 0.8599], ["Sb", "8j", 0.1527, 0.1591, 0.6702]], "relaxed_in": "r²SCAN+rVV10", "starting_structure": "a calculated one from the Alexandria database"}, "ground_state": {"method": "r²SCAN+rVV10", "program": "dft", "energy_above_hull_meV_per_atom": 95}, "notes_on_the_results": {"notes": ["By their coarse meshes of k-points, the list's energies can be several meV off.", "This is the lowest state found from 16 collinear starts. The list's distances and energies, per Fe, are from rougher runs with fewer k-points, on the structure relaxed from parallel spins. With the two compared states relaxed and with the full k-points, the best other state lies 6.0 meV per Fe higher. The list leaves out further states, from +15.8 up."]}}